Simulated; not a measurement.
{"formula": "La4Bi2SeS", "space_group": "Imma", "property": "plasma frequency and Fermi velocity", "method": {"name": "r²SCAN+rVV10", "program": "The DFT code and BoltzTraP2 26.3.1", "known_error": "In our tests on 28 metals, its plasma frequencies missed the measured ones by 13% in the median and were mostly too high, most of all in the magnets Fe and FeSn, at 1.7 and 2.6 times the measured."}, "notes": ["BoltzTraP2 interpolated the bands from 3736 irreducible k-points. The sums over the Fermi surface are at 300 K, without spin–orbit coupling. The plasma frequency is Drude's, unscreened. All electrons are taken to have one mean free path λ, which isn't calculated. Correlations that make electrons heavier are left out."], "values": {"plasma_frequency_eV": 2.8, "rms_fermi_velocity_1e5_m_per_s": 5.12, "resistivity_times_mean_free_path_1e-16_ohm_m2": 33.0, "lowest_plasma_frequency_eV": 2.76, "highest_plasma_frequency_eV": 2.84, "resistivity_times_mean_free_path_along_best_axis_1e-16_ohm_m2": 32.4, "resistivity_times_mean_free_path_along_worst_axis_1e-16_ohm_m2": 33.6}, "structure": {"cell": {"a": 8.909, "b": 8.921, "c": 12.602}, "sites": [["La", "8h", 0, 0.0184, 0.744], ["La", "8i", 0.2377, 0.25, 0.5097], ["Bi", "4a", 0, 0, 0], ["Bi", "4c", 0.25, 0.25, 0.25], ["Se", "4b", 0, 0, 0.5], ["S", "4d", 0.25, 0.25, 0.75]], "relaxed_in": "r²SCAN+rVV10", "starting_structure": "a calculated one from the Alexandria database"}, "ground_state": {"method": "r²SCAN+rVV10", "program": "dft", "energy_above_hull_meV_per_atom": 44, "magnetic_order": "none"}, "notes_on_the_results": {"notes": ["The plasma frequency is 2.84 eV along a, 2.80 along c and 2.76 along b, with a root mean square of 2.80. On their own k-mesh, these sums have 0.36 states per eV and atom at the Fermi level.", "The resistivity times λ is 32.4 × 10⁻¹⁶ Ω m² along a, 33.2 along c and 33.6 along b, with a harmonic mean of 33.0."]}, "run_times": {"this_property": ["r²SCAN+rVV10 single point with band energies, 13 runs (16 atoms, 5×5×5 k-mesh): from 20 s (bands at 77 k-points) to 4.1 min (bands at 1,245 k-points) on 16 vCPUs, summing to 23 min.", "BoltzTraP2, band interpolation and Boltzmann transport, 5 runs (16 atoms): from 3 s (6 bands, 33 irreducible k-points) to 8 s (6 bands, 1,269 irreducible k-points) on 4 vCPUs (AMD EPYC), summing to 22 s.", "BoltzTraP2, band interpolation and Boltzmann transport (16 atoms, 6 bands, 3,736 irreducible k-points): 57 s on 32 vCPUs (AMD EPYC).", "Together these used 6.8 vCPU-hours."]}}